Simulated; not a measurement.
{"formula": "PtInSb", "space_group": "P4/nmm", "property": "Mössbauer parameters", "of": {"nucleus": "121Sb"}, "method": {"name": "r²SCAN", "program": "dft", "known_error": "In our tests its isomer shifts missed 16 measured ones by 0.5 mm/s on average, and its quadrupole couplings missed 83 measured ones of various elements, three of them Sb's, by 10% in the median."}, "notes": ["The parameters are for atoms at rest. Velocities are for the γ ray of 37.13 keV. The coupling is eQVzz, for the ground level's tabulated quadrupole moment Q of −543 mb (Stone, IAEA, INDC(NDS)-0833, 2021).", "The isomer shift is against InSb, from the density at the nucleus by a straight line that is fitted to the measured shifts of 16 sites. In our tests that line put InSb itself at +0.47 mm/s, and not at zero. How well it ranks similar crystals hasn't been tested.", "Spin–orbit coupling is left out, which can move the gradients at and beside Pt, In and Sb. In our tests it moved some heavy elements' by next to nothing, and Bi's in Bi₂Se₃ by over half."], "structure": {"origin_choice": 2, "cell": {"a": 4.602, "c": 6.433}, "sites": [["Pt", "2c", 0.25, 0.25, 0.2518], ["In", "2a", 0.75, 0.25, 0], ["Sb", "2b", 0.75, 0.25, 0.5]], "relaxed_in": "r²SCAN", "starting_structure": "a calculated one from the Alexandria database"}, "values": {"sites": {"Sb": {"isomer_shift_mm_per_s": -2.12, "quadrupole_coupling_mm_per_s": 2.18, "Vzz_1e21_V_per_m2": -4.96, "asymmetry": 0, "Vzz_axis": "along c"}}}, "ground_state": {"method": "r²SCAN", "program": "dft", "energy_above_hull_meV_per_atom": 138, "magnetic_order": "none"}, "notes_on_the_results": {"notes": ["By Löwdin's projections, Sb's valence shell holds 1.73 s and 3.17 p electrons, of which the p orbital along the axis of Vzz holds 1.08 electrons, and the two across it 1.04 each on average. These counts move charge from anions to cations, so they compare only between sites with like neighbours, and to about 0.03 electron. In our tests an imbalance of under 0.2 electron followed the gradient poorly. In a few test crystals an s electron was worth about −19 mm/s of shift, and a p electron +1."]}, "run_times": {"this_property": ["r²SCAN single point with electric field gradients (6 atoms, 2,916 k-points): 9 s on 16 vCPUs (Intel Xeon).", "r²SCAN single point with electric field gradients (6 atoms, 1,372 k-points): 26 s on 4 vCPUs (Intel Xeon).", "r²SCAN single point (6 atoms, 640 k-points): 22 s on 4 vCPUs (Intel Xeon).", "Together these used 5.6 vCPU-minutes."]}}